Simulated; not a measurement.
{"formula": "Pd(SO4)2", "space_group": "C2/m", "property": "electric field gradients and quadrupole couplings", "method": {"name": "r²SCAN+rVV10", "program": "dft", "known_error": "In our tests on 74 crystals, 83 quadrupole couplings of various elements lay typically 10% from the measured ones, and within 25% four times in five, though small ones can be far off."}, "notes": ["The gradients are for atoms at rest. Vzz is the tensor's principal value of largest size. A coupling is the size of eQVzz/h, for the isotope's tabulated quadrupole moment Q (Stone, IAEA, INDC(NDS)-0833, 2021). A site's number counts its element's sites in the structure's order.", "The remaining notes are on the crystal's structure and ground state.", "In our tests on compounds of Rh, Ir, Pd, Pt or Au with oxygen or a halogen, the gap in r²SCAN+rVV10 was typically 30 to 50% narrower than HSE06's, which may itself be too wide."], "caution": "The crystal's structure or ground state is in some doubt; see the notes after the results.", "values": {"sites": {"Pd": {"Vzz_1e21_V_per_m2": null}, "S": {"Vzz_1e21_V_per_m2": -4.98, "asymmetry": 0.05, "isotope": "33S", "quadrupole_coupling_size_MHz": 8.36, "highest_NQR_line_MHz": 4.18}, "O1": {"Vzz_1e21_V_per_m2": 14.8, "asymmetry": 0.52, "Vzz_axis": "at 19° to its shortest bond (to S)", "isotope": "17O", "quadrupole_coupling_size_MHz": 9.19, "highest_NQR_line_MHz": 2.63}, "O2": {"Vzz_1e21_V_per_m2": 10.8, "asymmetry": 0.11, "Vzz_axis": "towards a neighbouring S", "isotope": "17O", "quadrupole_coupling_size_MHz": 6.7, "highest_NQR_line_MHz": 2.01}, "O3": {"Vzz_1e21_V_per_m2": -14.8, "asymmetry": 0.66, "Vzz_axis": "at 90° to its shortest bond (to S)", "isotope": "17O", "quadrupole_coupling_size_MHz": 9.17, "highest_NQR_line_MHz": 2.57}}}, "structure": {"cell": {"a": 9.518, "b": 6.59, "c": 4.55, "beta": 100.8}, "sites": [["Pd", "2a", 0, 0, 0], ["S", "4i", 0.1966, 0, 0.6576], ["O", "4i", 0.1748, 0, 0.321], ["O", "4i", 0.3467, 0, 0.7636], ["O", "8j", 0.115, 0.1754, 0.7654]], "relaxed_in": "r²SCAN+rVV10", "starting_structure": "a calculated one from the Alexandria database"}, "ground_state": {"method": "r²SCAN+rVV10", "program": "dft", "energy_above_hull_meV_per_atom": 0, "magnetic_order": "none"}, "notes_on_the_results": {"notes": ["In 10²¹ V/m², Vzz comes out as +5.69 (asymmetry 0.48) at Pd. That isn't given as a value, since it's what is left of large parts that cancel, on which our codes have disagreed.", "By Löwdin's projections, O1's p orbital along the axis of Vzz holds 1.40 electrons, and the two across it 1.75 each on average; O2's p orbital along the axis of Vzz holds 1.45 electrons, and the two across it 1.69 each on average; O3's p orbital along the axis of Vzz holds 1.83 electrons, and the two across it 1.50 each on average. These counts move charge from anions to cations, so they compare only between sites with like neighbours, and to about 0.03 electron. In our tests such counts followed large changes of a gradient, but not always those of about 10%.", "The remaining notes are on the crystal's structure and ground state.", "Learned potentials relaxed some other structures of this formula and put them higher, and DFT didn't calculate them, so one may still be lower."]}, "run_times": {"this_property": ["r²SCAN+rVV10 single point with electric field gradients (11 atoms, 288 k-points): 6 s on 16 vCPUs (AMD EPYC).", "r²SCAN+rVV10 single point (11 atoms, 288 k-points): 12 s on 16 vCPUs (AMD EPYC).", "Together these used 4.8 vCPU-minutes."]}}